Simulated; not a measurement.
{"formula": "MgSi", "space_group": "P-1", "property": "optical response and colour of a metal", "method": {"name": "r²SCAN", "program": "dft", "known_error": "In our tests on 21 metals, its reflectance near 633 nm missed the measured one by 4 percentage points in the median, but by 19 to 28 in copper, TiN and AuAl₂, and in an earlier test by 38 in VN."}, "notes": ["The spectrum is that of independent particles, without local fields or spin–orbit coupling. The free electrons' damping isn't calculated, but taken as 0.1 eV. The transitions between bands are smeared by 0.1 eV, and their lifetimes, which would smooth peaks and dips, are left out.", "A reflectance is a flat surface's at normal incidence, and the colour is that of its mirror reflection in daylight. They and ε are means over polarisations. The film is free-standing and has that mean ε, and the sunlight is AM1.5G. The sphere is far smaller than the wavelength, and a value for a range is a mean over photon energy. The dip is the lowest clear local minimum from 390 to 750 nm, and its place is only rough.", "The lowest plasmon is taken as the first energy at which ε₁ rises through zero with an ε₂ under 2, or under 5 if that zero is sharp. The strongest peak of energy loss can lie far higher. Over 8 eV ε₁ often grazes zero, so the plasmon can be many eV wide, and another zero could have counted. Its energy hasn't been tested against measurement."], "caution": "The crystal's structure or ground state is in some doubt; see the notes after the results.", "structure": {"cell": {"a": 4.318, "b": 6.26, "c": 8.928, "alpha": 76.51, "beta": 89.85, "gamma": 74.04}, "sites": [["Mg", "2i", 0.0818, 0.4183, 0.3313], ["Mg", "2i", 0.1676, 0.2138, 0.0105], ["Mg", "2i", 0.2671, 0.0078, 0.6677], ["Si", "2i", 0.3157, 0.788, 0.1972], ["Si", "2i", 0.3576, 0.7055, 0.4724], ["Si", "2i", 0.4214, 0.5722, 0.8657]], "relaxed_in": "r²SCAN", "starting_structure": "a calculated one from the Alexandria database"}, "values": {"unscreened_plasma_energy_of_free_electrons_eV": 3.62, "least_unscreened_plasma_energy_over_polarisations_eV": 2.76, "polarisation_of_plasmon_and_onset": "in the direction in which the crystal conducts best", "lowest_plasmon_eV": 14.97, "interband_onset_eV": null, "reflectance_percent": {"450 nm": 55, "550 nm": 53, "633 nm": 48, "650 nm": 48}, "permittivity_at_633_nm": {"ε1": 14, "ε2": 18}, "dip_in_reflectance": {"wavelength_nm": 740, "reflectance_percent": 48}, "interband_ε2": {"0.5 eV": 34, "0.75 eV": 28, "1 eV": 23, "1.25 eV": 21, "1.5 eV": 18, "2 eV": 19, "3 eV": 28, "5 eV": 6.9}, "colour_CIELAB": {"L*": 77, "a*": -2, "b*": -3, "C*": 3}, "sunlight_absorbed_by_an_opaque_piece_percent": 47, "daylight_through_a_10_nm_film_percent": 17, "width_of_hyperbolic_range_eV": 0.0, "absorption_of_a_small_sphere_in_water_um2_per_um3": {"400 to 700 nm": 8.7, "700 to 1350 nm": 5.0}, "mean_interband_ε2_from_800_to_2500_nm": 24}, "ground_state": {"method": "r²SCAN", "program": "dft", "energy_above_hull_meV_per_atom": 148, "magnetic_order": "none"}, "notes_on_the_results": {"notes": ["The free electrons' plasma energy is 3.62 eV (4.6 at 46° from b, 3.2 at 31° from a and 2.8 nearly perpendicular to the ab plane). The plasmon is given for light polarised in the direction in which the crystal conducts best. That polarisation's ε₁ first rises through zero at 1.48 eV, but with an ε₂ of 20 that is too damped to count as a plasmon. The lowest zero that is sharp, or has little loss, is the plasmon at 14.97 eV.", "Up to 8 eV, the mean ε₂ of the transitions between bands has local peaks of 33 at 0.5 eV and 29 at 2.8 eV. For light polarised in the direction in which the crystal conducts best, the ε₂ of the transitions between bands is already over 1 at 0.3 eV, the lowest energy that is looked at, so no onset is given. A clear window, in which it stays under 1 just above the plasmon, is looked for only where the plasmon lies under 5 eV.", "At 633 nm, depending on the polarisation, the reflectance runs from 46 to 51%, a contrast of 5 points.", "The absorption of a small sphere of it in water has no strong, clear peak between 0.5 and 5 eV, but rises to 49 μm² per μm³ by 5 eV. The sphere's plasmon needs ε₁ near −3.5 and a small ε₂.", "From 0.33 eV to 1.48 eV, ε₁ is negative for one polarisation and positive for another, and that is the widest of several such stretches. But to count as hyperbolic it has to be larger in size than ε₂ in both, and no such range is 0.05 eV wide. Within that stretch it comes nearest at 0.83 eV, where ε is −13 + 32i at 35° from b and 7.8 + 19i at 36° from a.", "The remaining notes are on the crystal's structure and ground state.", "Another structure of this formula, one built by analogy with a form of SrSi, in space group Pnma, lies 33 meV per atom below the crystal."]}, "run_times": {"this_property": ["r²SCAN single point with independent-particle optics (12 atoms, 320 k-points, 110 bands, k·p interpolation between the k-points): 31 s on 16 vCPUs (AMD EPYC)."]}}